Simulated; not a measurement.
{"formula": "Ba2YMoO6", "space_group": "P-1", "property": "surface energy and band edges", "of": {"face": "(0 1 0)", "terminations": ["half a plane of Y, with BaO2 at 1.24 Å beneath it as cut", "half a plane of Y, with BaO2 at 1.24 Å beneath it as cut"], "pattern": "2 of 2 that end so"}, "method": {"name": "r²SCAN+U (U = 2.7 eV on Mo) on a slab", "program": "dft"}, "notes": ["Those differ slightly, which adds to the error of any difference between the runs, and can by itself fail a check.", "The cut leaves half of one plane on each side, and a face that ends in a whole plane can have very different values.", "The cut breaks 19.6 Ba–O (2.87 to 3.11 Å) and 9.8 Y–O (2.23 to 2.25 Å) bonds per nm², for the two new faces together.", "The slab's two sides end in the same planes, but their atoms may lie differently, so its energy and stress are their means, and any pair of numbers has one for each.", "In the slab, the orbitals that have a U started from the crystal's own filling. The free atoms were slightly shaken. The outer ions' other fillings weren't searched, and one may lie lower.", "The slab is bare and stoichiometric. A learned potential (PET-OMat) chose its cut and starting positions, from which r²SCAN+U relaxed it.", "The remaining notes are on the crystal's structure and ground state.", "The crystal's structure is within 0.1 Å of space group C2/m.", "The gap in r²SCAN+U may be too narrow, but a U on Mo or W can also open a gap in a crystal that is really a metal.", "r²SCAN+U can choose the wrong magnetic order, or give one to a crystal that really has none.", "A U can give moments to a compound with one d electron that really has none, as it does the metal SrVO₃, and VO₂, whose ions really pair.", "With a U, an order of the d orbitals can distort a crystal far more than it really does."], "caution": "Some of these results are doubtful; see the notes after them.", "structure": {"cell": {"a": 5.915, "b": 5.927, "c": 5.932, "alpha": 119.29, "beta": 119.25, "gamma": 91.13}, "sites": [["Ba", "2i", 0.249, 0.7485, 0.4977], ["Y", "1a", 0, 0, 0], ["Mo", "1e", 0.5, 0.5, 0], ["O", "2i", 0.2407, 0.7157, 0.9993], ["O", "2i", 0.2648, 0.2647, 0.5247], ["O", "2i", 0.2897, 0.2469, 0.9955]], "relaxed_in": "r²SCAN+U (U = 2.7 eV on Mo)", "starting_structure": "a calculated one from the Materials Cloud three-dimensional crystals database, as copied in the data set Massive Atomic Diversity", "slab": {"atoms": 80, "thickness_A": 19.4, "surface_cell": {"a": 5.93, "b": 10.32, "gamma": 90.8}}}, "values": {"mean_surface_energy_J_per_m2": null, "ionisation_energy_eV": null, "electron_affinity_eV": null}, "ground_state": {"method": "r²SCAN+U", "program": "dft", "energy_above_hull_meV_per_atom": 0, "magnetic_order": "antiferromagnetic"}, "notes_on_the_results": {"notes": ["The slab, or the cell that it's set against, may not have kept the crystal's state of spins and orbitals, since the slab has under a quarter of that cell's gap. So its figures are unreliable, and none is given as a value.", "The remaining notes are on the crystal's structure and ground state.", "The crystal's relaxation began in space group Fm-3m with 10 atoms in the primitive cell, and didn't keep that symmetry.", "Against the structure on which the magnetic orders were first compared, the lowest one's relaxation strains the crystal by up to 1.5% and shifts atoms by up to 0.20 Å."], "on_the_method": {"known_error": "None applies, since it gives no value."}}, "run_times": {"this_property": ["The learned potential PET-OMat, first guess at the structure, which DFT may not use (40 atoms): 16 s on 4 vCPUs (AMD EPYC).", "The learned potential PET-OMat, screening and relaxations of candidate slabs, 5 runs: from 8 s (at most 96 atoms) to 13 min (at most 200 atoms, 11 faces) on 16 vCPUs (AMD EPYC), summing to 21 min.", "r²SCAN+U single point, 8 runs (spin-polarised, cell with vacuum): from 9.4 min (200 atoms, 9 k-points) to 63 min (120 atoms, 60 k-points) on 32 vCPUs, summing to 2.5 h.", "r²SCAN+U single point, 8 runs (spin-polarised): from 42 s (40 atoms, 60 k-points) to 6.3 min (120 atoms, 9 k-points, cell with vacuum) on 16 vCPUs (AMD EPYC), summing to 25 min.", "r²SCAN+U relaxation in a fixed cell, 6 runs (spin-polarised): from 3.7 min (40 atoms, 72 k-points, 6 steps) to 21 min (80 atoms, 12 k-points, cell with vacuum, 14 steps) on 16 vCPUs (AMD EPYC), summing to 58 min.", "r²SCAN+U relaxation in a fixed cell, 4 runs (spin-polarised, cell with vacuum): from 8.9 min (200 atoms, 4 k-points, 7 steps) to 23 min (80 atoms, 28 k-points, 9 steps) on 32 vCPUs (AMD EPYC), summing to 57 min.", "r²SCAN+U single point with band energies, 2 runs (200 atoms, bands at 14 k-points, spin-polarised, cell with vacuum): 15 min (9 k-points) and 19 min (10 k-points) on 32 vCPUs (AMD EPYC).", "r²SCAN+U single point with band energies, 2 runs (40 atoms, bands at 1 k-point, spin-polarised): 17 s (12 k-points) and 42 s (40 k-points) on 16 vCPUs (AMD EPYC).", "HSE06 single point with band energies (40 atoms, 12 k-points, bands at 3 k-points, spin-polarised): 2.0 min on 32 vCPUs (AMD EPYC).", "PBEsol+U single point, 2 runs (40 atoms, 6 k-points, spin-polarised): 23 s each on 4 vCPUs (AMD EPYC).", "PBEsol+U search for the lowest filling of the orbitals (40 atoms, 6 k-points, spin-polarised, light settings): 8.2 min on 4 vCPUs (AMD EPYC).", "HSE06 single point with band energies (40 atoms, 12 k-points, bands at 3 k-points, spin-polarised): 11 min on 32 vCPUs (AMD EPYC).", "HSE06 single point (120 atoms, 4 k-points, spin-polarised, cell with vacuum): 11 h on 32 vCPUs (Intel Xeon).", "r²SCAN+U relaxation in a fixed cell (80 atoms, 12 k-points, spin-polarised, cell with vacuum, 13 steps): 2.8 h on 16 vCPUs (AMD EPYC).", "HSE06 single point, with its SCF unconverged, 2 runs (120 atoms, 3 k-points, spin-polarised, cell with vacuum): 67 min to 2.9 h each on 32 vCPUs (Intel Xeon).", "Together these used 677 vCPU-hours.", "These runs were for 5 cuts of its faces together."]}}